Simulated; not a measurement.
{"title": "The residual resistivity of Ta (bcc) with Ru on sites of Ta, 6.0 for each 100 of all its sites", "composition, at.%": {"Ta": 94.0, "Ru": 6.0}, "the perfect crystal": "Ta (bcc), Im-3m (229)", "series": ["The residual resistivity of Ta (bcc) with Ru on sites of Ta", "The residual resistivity of Ta (bcc) with defects, about 6 for each 100 of all the crystal's sites", "The residual resistivity of metals with Ru on sites of the host, about 6 for each 100 of all the crystal's sites"], "method": "The Kubo–Greenwood formula, summed by our own script on the levels and velocities of plane-wave PAW DFT in VASP 6.6.1, in r²SCAN, PBEsol and LDA, all on structures that PBEsol relaxed at 400 eV on 2×2×2 k-points. Each method has one self-consistent run on each cell, on 8 other inequivalent k-points, at 400 eV, with a Gaussian smearing of 0.1 eV and the PBE PAW datasets Ru and Ta. The runs have no spin, and no moments were tried. A periodic cell conducts perfectly by itself, so each one's conductivity, as a mean over directions, was summed with an added scattering rate η of 0.1 to 0.5 eV (a Lorentzian's half width), and fitted to 1/(ρ + aη) + cη. The result is the cells' mean ρ, and the extrapolation is our own. The atoms are at rest, so it leaves out phonons, as well as grain boundaries, surfaces, spin–orbit coupling and localisation beyond the cell.", "structures found by": "Three supercells of different shapes each had 200 Ta sites. In each, 12 random Ta atoms were replaced by Ru. Each cell was shaken and relaxed on the learned potential PET-MAD, and PBEsol then relaxed its atoms and its cell. The disorder is frozen in, and wasn't annealed. We didn't calculate whether the crystal would hold so much, or would hold it in this form, so a real film may instead have other defects, clusters or a second phase.", "our tests": "We compared about 680 of our results with about 3 defects for each 100 sites, in PBEsol, with the dilute limit by another method and program, which they needn't match exactly. In hosts with ample carriers, about 530 defects with no spin gave a median of 0.99 times that limit, with four fifths between 0.78 and 1.22 times, and all between 0.3 and 2.5. Another 70 weak scatterers, whose limit is under 5 µΩ·cm, gave 0.8 to 2.3 times, and 34 that were run with spin 0.2 to 1.9. In semimetals and other hosts with few carriers, 46 gave 0.1 to 3.3 times. That leaves out the cases that we call unresolved and ten whose guests lay in another place, and no larger amount was compared. The functionals share these errors, so their spread is no bound on them.", "lab check": "This method narrowly passed its lab check on crystals. r²SCAN (or PBEsol, for three with moments) was off by a factor of 1.32 on average, where our limit for passing is 1.35, against the measured residual resistivities of 21 crystals with 2 to 26% of vacancies or solutes. It gave 0.6 to 1.3 times the measured value, but 3.5 times for one nitride whose perfect crystal is unstable. It put in the right order all ten pairs that differ only in amount, and whose measured values differ by over 20%. None had interstitials or exchanged atoms, and none was of NiAl, TiN, Ru, Mo, Rh or Ir.", "results": {"r²SCAN": {"the residual resistivity, in µΩ·cm": 9.7, "the same from each cell alone, µΩ·cm": [9.0, 10.1, 10.0], "the same from η of 0.2 to 0.6 eV, µΩ·cm": 10.4, "the same for the perfect crystal, which should give zero, µΩ·cm": 0.0, "states at the Fermi level, per eV and atom": 1.1, "the perfect crystal's states there": 1.2}, "PBEsol": {"the residual resistivity, in µΩ·cm": 9.9, "the same from each cell alone, µΩ·cm": [9.8, 10.2, 9.7], "the same from η of 0.2 to 0.6 eV, µΩ·cm": 10.6, "the same for the perfect crystal, which should give zero, µΩ·cm": 0.0, "states at the Fermi level, per eV and atom": 1.1, "the perfect crystal's states there": 1.3}, "LDA": {"the residual resistivity, in µΩ·cm": 10.4, "the same from each cell alone, µΩ·cm": [10.7, 10.6, 9.9], "the same from η of 0.2 to 0.6 eV, µΩ·cm": 11.1, "the same for the perfect crystal, which should give zero, µΩ·cm": 0.0, "states at the Fermi level, per eV and atom": 1.1, "the perfect crystal's states there": 1.3}}, "the methods' range, as % of their mean": 7, "the resistivity over the number of defects for each 100 of all the sites, µΩ·cm": {"r²SCAN": 1.6, "PBEsol": 1.7, "LDA": 1.7}, "each element's rough share of the states at the Fermi level within the atoms' spheres, in r²SCAN, %": {"Ta": 97, "Ru": 3}, "the relaxed cells, in PBEsol": {"density, g/cm³": 17.0, "the perfect crystal's density, g/cm³": 17.1, "swelling over the perfect crystal with as many sites, % by volume (unsure by 0.5 points or more)": -1.8, "the largest principal strain of any cell against the perfect crystal, at equal volumes, % (unsure by up to 2 points)": 0.3, "rms move of the atoms from their sites, Å": 0.05, "shortest and typical distance from an atom of the first element to the nearest of the second, Å": {"Ru–Ru": [2.9, 3.56], "Ru–Ta": [2.7, 2.74], "Ta–Ta": [2.74, 2.8]}}, "the first cell": {"vectors, Å": [[-3.251, -6.508, -13.014], [3.245, -13.012, 6.506], [-14.654, -1.634, 4.89]], "atoms, Å": [["Ru", -4.89, -17.89, -4.9], ["Ru", -8.15, -17.9, 1.65], ["Ru", -1.67, -14.67, -1.65], ["Ru", 0.03, -12.98, 0.05], ["Ru", -9.78, -9.74, 0.02], ["Ru", -9.78, -6.53, 0.01], ["Ru", -9.79, -13.02, 6.52], ["Ru", -1.62, -4.88, -1.61], ["Ru", 0.0, -9.75, 3.25], ["Ru", -4.87, -8.14, 4.87], ["Ru", -1.62, -4.89, 1.6], ["Ru", -11.41, -4.88, 4.87], ["Ta", -9.77, -19.53, -3.26], ["Ta", -8.17, -17.88, -4.91], ["Ta", -6.51, -16.27, -6.53], ["Ta", -6.5, -19.49, -3.29], ["Ta", -3.29, -16.29, -6.48], ["Ta", -1.66, -14.68, -8.19], ["Ta", -1.62, -17.87, -4.88], ["Ta", -14.67, -14.66, -4.89], ["Ta", -13.04, -12.98, -6.53], ["Ta", -14.67, -17.9, -1.63], ["Ta", -13.03, -16.27, -3.26], ["Ta", -11.39, -14.64, -4.89], ["Ta", -9.74, -13.05, -6.54], ["Ta", -8.11, -11.37, -8.16], ["Ta", -6.48, -9.8, -9.81], ["Ta", -4.88, -8.11, -11.4], ["Ta", -13.03, -19.52, 0.03], ["Ta", -11.39, -17.89, -1.61], ["Ta", -9.78, -16.27, -3.26], ["Ta", -8.13, -14.65, -4.86], ["Ta", -6.53, -13.05, -6.55], ["Ta", -4.89, -11.41, -8.13], ["Ta", -3.28, -9.78, -9.82], ["Ta", -8.15, -17.9, -1.65], ["Ta", -6.49, -16.3, -3.28], ["Ta", -4.9, -14.62, -4.9], ["Ta", -3.27, -13.03, -6.53], ["Ta", -1.65, -11.4, -8.16], ["Ta", -4.9, -17.89, -1.6], ["Ta", -3.27, -16.27, -3.25], ["Ta", -1.66, -14.65, -4.92], ["Ta", -0.06, -16.23, -3.22], ["Ta", -16.26, -9.79, -6.54], ["Ta", -14.64, -8.11, -8.13], ["Ta", -14.66, -11.38, -4.86], ["Ta", -13.04, -9.79, -6.53], ["Ta", -11.4, -8.14, -8.14], ["Ta", -14.67, -14.65, -1.63], ["Ta", -13.02, -13.01, -3.25], ["Ta", -11.39, -11.4, -4.88], ["Ta", -9.77, -9.76, -6.53], ["Ta", -8.14, -8.12, -8.15], ["Ta", -6.55, -6.48, -9.8], ["Ta", -13.05, -16.27, 0.03], ["Ta", -11.4, -14.65, -1.61], ["Ta", -9.77, -13.01, -3.24], ["Ta", -8.13, -11.4, -4.89], ["Ta", -6.51, -9.77, -6.52], ["Ta", -4.89, -8.14, -8.16], ["Ta", -3.25, -6.51, -9.78], ["Ta", -11.44, -17.89, 1.65], ["Ta", -9.76, -16.3, 0.05], ["Ta", -8.16, -14.65, -1.61], ["Ta", -6.52, -13.02, -3.24], ["Ta", -4.89, -11.4, -4.87], ["Ta", -3.26, -9.77, -6.51], ["Ta", -1.63, -8.14, -8.14], ["Ta", -6.55, -16.29, 0.04], ["Ta", -4.93, -14.66, -1.62], ["Ta", -3.24, -13.06, -3.22], ["Ta", -1.64, -11.41, -4.86], ["Ta", -3.24, -16.24, -0.03], ["Ta", -0.05, -13.06, -3.21], ["Ta", -0.05, -16.23, -0.03], ["Ta", -14.64, -8.13, -4.87], ["Ta", -13.0, -6.49, -6.47], ["Ta", -14.66, -11.4, -1.6], ["Ta", -13.02, -9.75, -3.24], ["Ta", -11.4, -8.16, -4.88], ["Ta", -9.8, -6.48, -6.49], ["Ta", -13.03, -13.02, 0.03], ["Ta", -11.38, -11.35, -1.58], ["Ta", -9.78, -9.75, -3.26], ["Ta", -8.15, -8.13, -4.87], ["Ta", -6.52, -6.5, -6.51], ["Ta", -4.9, -4.91, -8.14], ["Ta", -13.06, -16.22, 3.33], ["Ta", -11.42, -14.64, 1.67], ["Ta", -9.78, -13.03, 0.01], ["Ta", -8.17, -11.34, -1.59], ["Ta", -6.52, -9.76, -3.23], ["Ta", -4.88, -8.14, -4.87], ["Ta", -3.26, -6.51, -6.5], ["Ta", -9.75, -16.29, 3.26], ["Ta", -8.15, -14.62, 1.65], ["Ta", -6.54, -13.01, 0.02], ["Ta", -4.87, -11.41, -1.62], ["Ta", -3.24, -9.78, -3.23], ["Ta", -1.64, -8.13, -4.86], ["Ta", -6.55, -16.3, 3.24], ["Ta", -4.88, -14.65, 1.63], ["Ta", -3.23, -13.06, -0.03], ["Ta", -1.58, -11.43, -1.56], ["Ta", -14.65, -11.4, 1.65], ["Ta", -1.58, -14.6, 1.62], ["Ta", 1.61, -14.6, 1.62], ["Ta", -16.29, -6.49, -3.25], ["Ta", -14.65, -8.13, -1.61], ["Ta", -13.0, -6.48, -3.25], ["Ta", -13.05, -9.74, 0.03], ["Ta", -11.36, -8.13, -1.57], ["Ta", -9.8, -6.49, -3.28], ["Ta", -8.11, -4.88, -4.86], ["Ta", -13.04, -13.03, 3.31], ["Ta", -11.39, -11.35, 1.63], ["Ta", -8.19, -8.13, -1.57], ["Ta", -6.52, -6.51, -3.23], ["Ta", -4.86, -4.86, -4.87], ["Ta", -11.34, -14.62, 4.93], ["Ta", -9.77, -13.01, 3.24], ["Ta", -8.18, -11.34, 1.62], ["Ta", -6.49, -9.76, 0.02], ["Ta", -4.87, -8.13, -1.62], ["Ta", -3.23, -6.47, -3.21], ["Ta", -1.65, -4.86, -4.9], ["Ta", -9.78, -16.31, 6.53], ["Ta", -8.16, -14.63, 4.91], ["Ta", -6.52, -13.01, 3.26], ["Ta", -4.87, -11.39, 1.63], ["Ta", -3.23, -9.78, 0.02], ["Ta", -1.61, -8.15, -1.6], ["Ta", -4.89, -14.66, 4.88], ["Ta", -3.24, -13.01, 3.25], ["Ta", -1.58, -11.39, 1.63], ["Ta", 0.01, -9.74, 0.0], ["Ta", -1.62, -14.64, 4.89], ["Ta", 0.01, -13.03, 3.28], ["Ta", 1.57, -11.4, 1.63], ["Ta", -14.66, -4.86, -1.61], ["Ta", -14.67, -8.1, 1.69], ["Ta", -13.06, -6.53, 0.03], ["Ta", -11.37, -4.93, -1.57], ["Ta", -13.03, -9.76, 3.28], ["Ta", -11.37, -8.13, 1.61], ["Ta", -8.18, -4.92, -1.6], ["Ta", -6.5, -3.25, -3.24], ["Ta", -11.38, -11.43, 4.92], ["Ta", -9.77, -9.75, 3.28], ["Ta", -8.18, -8.14, 1.6], ["Ta", -6.5, -6.53, 0.01], ["Ta", -4.9, -4.89, -1.62], ["Ta", -3.22, -3.27, -3.22], ["Ta", -11.38, -14.63, 8.12], ["Ta", -8.17, -11.4, 4.9], ["Ta", -6.51, -9.74, 3.27], ["Ta", -4.87, -8.13, 1.61], ["Ta", -3.2, -6.47, 0.01], ["Ta", -8.17, -14.63, 8.12], ["Ta", -6.49, -13.01, 6.5], ["Ta", -4.87, -11.41, 4.88], ["Ta", -3.3, -9.74, 3.27], ["Ta", -1.6, -8.18, 1.65], ["Ta", -0.04, -6.45, 0.01], ["Ta", -3.22, -12.98, 6.53], ["Ta", -1.61, -11.35, 4.83], ["Ta", -0.03, -12.98, 6.53], ["Ta", 1.6, -11.35, 4.84], ["Ta", -14.67, -4.9, 1.68], ["Ta", -12.99, -6.49, 3.29], ["Ta", -11.38, -4.93, 1.6], ["Ta", -9.78, -3.24, 0.01], ["Ta", -13.06, -9.79, 6.53], ["Ta", -11.42, -8.16, 4.89], ["Ta", -9.79, -6.5, 3.3], ["Ta", -8.18, -4.94, 1.61], ["Ta", -6.52, -3.27, 0.0], ["Ta", -11.36, -11.43, 8.1], ["Ta", -9.78, -9.74, 6.52], ["Ta", -8.16, -8.13, 4.87], ["Ta", -6.49, -6.55, 3.27], ["Ta", -4.9, -4.91, 1.62], ["Ta", -3.22, -3.3, 0.0], ["Ta", -1.62, -1.6, -1.63], ["Ta", -9.78, -13.03, 9.79], ["Ta", -8.16, -11.41, 8.1], ["Ta", -6.49, -9.74, 6.47], ["Ta", -3.25, -6.53, 3.23], ["Ta", -0.07, -3.3, -0.01], ["Ta", -1.59, -8.17, 4.84], ["Ta", -0.04, -6.46, 3.19], ["Ta", -13.0, -3.29, 3.28], ["Ta", -12.99, -6.49, 6.48], ["Ta", -9.8, -3.29, 3.27], ["Ta", -8.15, -1.65, 1.63], ["Ta", -8.11, -4.89, 4.87], ["Ta", -6.52, -3.27, 3.24], ["Ta", -4.88, -1.67, 1.62], ["Ta", -11.41, -14.65, 11.38]]}, "run_times": ["relaxations with the learned potential PET-MAD, and not DFT, 4 runs (200 atoms): 29 to 104 s each on 4 vCPUs (AMD EPYC).", "PBEsol relaxation, in VASP, 8 runs (200 atoms): 259 to 4,238 s each on 32 vCPUs (AMD EPYC, Intel Xeon).", "r²SCAN single point with optical matrix elements, in VASP, 6 runs (200 atoms): 3,510 to 7,450 s each on 32 vCPUs (AMD EPYC, Intel Xeon).", "PBEsol single point with optical matrix elements, in VASP, 6 runs (200 atoms): 925 to 2,593 s each on 32 vCPUs (AMD EPYC, Intel Xeon).", "LDA single point with optical matrix elements, in VASP, 6 runs (200 atoms): 1,363 to 2,428 s each on 32 vCPUs (AMD EPYC, Intel Xeon)."]}